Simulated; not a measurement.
{"formula": "NaInZrBr6", "space_group": "P-31c", "property": "relaxed structure and formation energy", "method": {"name": "r²SCAN+rVV10", "program": "dft"}, "notes": ["A learned potential took the relaxation's first steps, and DFT finished it. No distortion of lower symmetry was looked for, except any that an order of spins or orbitals brings, so the crystal may be unstable against one.", "The hull is built from a list of measured and predicted phases of these elements, in the same method. Most of those were relaxed by a learned potential and then loosely by DFT, which in a few left the potential's cell as it was.", "In our tests the cohesive energies of 22 transition metals missed by 0.4 eV per atom on average, and a compound carries its elements' errors in proportion.", "Our list of phases has no other structure of this formula, so none was compared.", "The gap of a halide in r²SCAN+rVV10 is typically 25 to 35% too narrow, by our tests."], "values": {"formation_energy_eV_per_atom": -1.433, "energy_above_hull_meV_per_atom": 33, "cohesive_energy_eV_per_atom": 3.51, "band_gap_eV": 1.61, "gap_is_direct": false, "least_direct_gap_eV": 1.82, "density_g_per_cm3": 3.93, "volume_Å3_per_atom": 33.3, "magnetic_order": "none", "dimensions_of_bonding": 3, "is_polar": false, "nearest_neighbours_Å": {"Zr–Br": 2.64, "Na–Br": 2.91, "In–Br": 3.2}, "neighbours": {"Na": "6 Br at 2.91 Å [NaBr₆ octahedron, angles 77 to 95°]", "In": "6 Br at 3.20 Å [InBr₆ octahedron, angles 87 to 93°]", "Zr": "6 Br at 2.64 Å [ZrBr₆ octahedron, angles 87 to 95°]", "Br": "1 Zr at 2.64 Å, 1 Na at 2.91 Å and 1 In at 3.20 Å"}, "lowest_mixture_of_other_formulas": [{"formula": "Na2ZrBr6", "space_group": "P-31m", "share_of_atoms": 0.5, "formation_energy_eV_per_atom": -1.689, "structure_is_by_analogy": true}, {"formula": "In2ZrBr6", "space_group": "P2_1/c", "share_of_atoms": 0.5, "formation_energy_eV_per_atom": -1.244, "structure_is_from": "OQMD"}], "energy_above_that_mixture_meV_per_atom": 33}, "structure": {"cell": {"a": 7.265, "c": 13.112}, "sites": [["Na", "2c", "1/3", "2/3", 0.25], ["In", "2b", 0, 0, 0], ["Zr", "2d", "2/3", "1/3", 0.25], ["Br", "12i", 0.0283, 0.3839, 0.6322]], "relaxed_in": "r²SCAN+rVV10", "before_relaxation": {"source": "a calculated one from the Alexandria database", "space_group": "P-31c", "cell": {"a": 7.432, "c": 13.701}, "sites": [["Na", "2c", "1/3", "2/3", 0.25], ["In", "2b", 0, 0, 0], ["Zr", "2d", "2/3", "1/3", 0.25], ["Br", "12i", 0.0338, 0.3846, 0.637]]}}, "notes_on_the_results": {"notes": ["Through its 6 Br, Na shares edges with 3 Zr, and corners with 6 In. Through its 6 Br, In shares corners with 6 Na and 6 Zr. Through its 6 Br, Zr shares edges with 3 Na, and corners with 6 In.", "The formation energy is relative to bcc Na, fcc In, ω-Zr (lower in r²SCAN+rVV10 than its usual form) and solid Br₂.", "No moments survive from a start with parallel spins.", "The band gap is indirect, from Γ to M. The least direct gap lies at Γ."], "on_the_method": {"known_error": "On compounds with a large volume per atom in our tests, it missed measured formation enthalpies by 0.06 eV per atom and volumes by 1.7% on average. Its competing phases and elements may have used any of our builds. Put on one zero, their energies agreed within 0.13 meV per atom in nine of ten, but about one magnetic run in fifty ended in another state."}}, "run_times": {"relaxation_and_ground_state": ["The learned potential PET-MAD, first guess at the structure, which DFT may not use (18 atoms): 12 s on 4 vCPUs (Intel Xeon).", "r²SCAN+rVV10 single point (18 atoms, 32 k-points, spin-polarised): 6 s on 16 vCPUs (Intel Xeon).", "r²SCAN+rVV10 relaxation, 2 runs (18 atoms): 8 s (75 k-points, 2 steps) and 11 s (32 k-points, 6 steps) on 16 vCPUs (Intel Xeon).", "r²SCAN+rVV10 single point with band energies, 2 runs (18 atoms, 32 k-points): 4 s (bands at 25 k-points) and 6 s (bands at 9 k-points) on 16 vCPUs.", "Together these used 10 vCPU-minutes."]}}